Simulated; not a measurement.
{"material": "amorphous SiO₂/largely crystalline HfO₂ with an oxide layer of 75% Ce and 25% Ga", "family": "dipole layers between amorphous silica and largely crystalline hafnia", "design": {"dopant": "Ce", "codopant": "Ga", "share": 25}, "added_cations_1e14_per_cm2": {"Ce": 5.44, "Ga": 1.81}, "method": "Learned potentials made this structure. NEP89 quenched the two films, and PET-MAD relaxed them, and then, with every mass set to 25 u, melted the middle of the stack at 5000 K, held it at 3200 K for 4.5 ps, cooled it to 1400 K in 9 ps and then to 100 K, and relaxed it. r²SCAN at 500 eV (PAW, Γ point, dipole correction) then relaxed it for up to 12 steps, towards 0.12 eV/Å. Atoms tagged 0 stayed where the potentials put them, and those tagged 2 moved as one body. The undoped stacks' and crystalline oxides' values were calculated beforehand in the DFT code, with the same PAW files. A threshold shift is the vacuum step of a blank, which is the same stack with a layer of HfO₂, less this stack's.", "check_against_measurements": "This method missed its check: for six elements, differences between mean shifts were 0.32 V off, where 0.25 was allowed and predicting no change gives 0.44. That supports a large change's direction, and not its size. The other quantities are unchecked. No measured shift was compared for Ce. No measured shift was compared for Ga.", "limits": "There is no silicon channel, gate metal or fixed charge, and the layer was put at the interface by hand. The potentials have no explicit long-range electrostatics. PET-MAD's energies favour large dipoles more than r²SCAN's do, so it probably exaggerates differences between layers. The slab's free faces can set its gap. The melt's height is fixed by an assumed volume for each oxide, which the added thickness mostly repeats.", "note": "This is one small glass. Its step scatters from glass to glass by 0.6 to 1.2 V, depending on the layer, so only the mean of many is a prediction. A state's shares are as the DFT code divides it among the atoms, and another division would give other shares.", "zero_of_the_shifts": "The blank only adds HfO₂ to HfO₂, which should shift nothing, yet its vacuum step lies 0.26 ± 0.05 V from that of the stack with no layer, for an unknown cause. So the zero of these shifts is unsure by about that much, and those from the blank were mostly more negative than the measured ones.", "threshold_shift_of_all_cells_V": {"mean": -0.463, "standard_error": 0.065, "cells": 123, "mean_from_the_stack_with_no_layer": -0.201}, "r2SCAN": {"vacuum_step_hafnia_less_silica_eV": -1.322, "slab_gap_eV": 1.258, "highest_filled_state_shares": {"Si": 0.01, "O": 0.89, "Hf": 0.01, "Ce": 0.09, "Ga": 0.0}, "lowest_empty_state_shares": {"Si": 0.0, "O": 0.05, "Hf": 0.0, "Ce": 0.94, "Ga": 0.0}, "threshold_shift_V": -0.074, "largest_force_left_eV_per_angstrom": 0.109, "dopants": {"Ce": {"effective_coordination_number": 5.58, "oxygen_bond_angstrom": 2.263, "share_of_its_oxygens_on_Si": 0.15, "share_of_its_oxygens_on_Hf": 0.78}, "Ga": {"effective_coordination_number": 3.86, "oxygen_bond_angstrom": 1.868, "share_of_its_oxygens_on_Si": 0.12, "share_of_its_oxygens_on_Hf": 0.62}}, "Si_O_Si_bridges": 46, "oxygens_on_one_Si": 5, "O_O_bonds": 0}, "structure_from_the_learned_potentials": {"cell_angstrom": [10.5, 10.5, 29.0], "elements": "Si O O Si O O O O O O O O O O Si O O O O Si O Si O Si O O O Si O O Si O Si Si O O O O O Si O O Si Si Si Si Si O O O O O O Si Si O O O Si Si Si Si O O O O O O Si Si O O O O Hf O O Hf Hf O O Hf O O O O O Hf Hf O O Hf Hf O O Hf O O O O O Hf O O O Hf Hf Hf O O Hf O O O Hf O O O O O O O O Hf O Hf Hf Hf Hf O O O O O O O O Hf Hf Hf Hf O O O O O O Ce Ce Ga O Ga Ce O Ce Ce O O O Ce O O O O O O O", "tags": "10011111001101001000000010101101100110010001010000011001001111001111100122122122222111111222112121112121222112121222112211221121211122121222111111111111111111111111111", "positions_angstrom": [[5.87, 5.578, 9.886], [6.033, 1.217, 6.292], [3.886, 8.082, 8.608], [3.308, 6.165, 11.861], [0.847, 1.682, 11.774], [9.596, 7.162, 10.846], [9.837, 0.666, 9.868], [6.702, 4.255, 10.415], [4.447, 2.524, 8.019], [1.002, 2.716, 5.256], [2.711, 1.911, 13.238], [6.721, 1.654, 10.2], [8.086, 0.843, 7.978], [1.287, 7.772, 9.605], [3.244, 1.565, 8.549], [6.092, 9.52, 7.825], [8.78, 2.557, 11.481], [9.304, 9.105, 8.027], [6.905, 5.936, 6.021], [1.547, 9.244, 5.859], [5.449, 5.414, 8.271], [9.769, 4.477, 8.488], [0.288, 3.91, 7.388], [2.596, 6.413, 5.982], [8.07, 9.746, 14.475], [10.462, 9.365, 5.58], [8.029, 9.298, 10.086], [6.982, 0.121, 6.995], [1.744, 6.037, 11.365], [4.481, 5.762, 10.747], [2.14, 1.703, 5.87], [7.824, 8.274, 12.359], [8.091, 7.819, 10.806], [4.805, 9.402, 8.796], [7.857, 9.764, 5.926], [8.757, 3.338, 9.081], [4.141, 9.731, 13.797], [8.753, 5.523, 7.798], [1.642, 5.239, 5.384], [2.544, 1.294, 11.666], [5.622, 3.816, 6.12], [9.032, 7.354, 5.963], [8.516, 5.862, 6.234], [5.797, 0.629, 11.107], [4.952, 2.414, 6.468], [9.855, 1.29, 11.379], [9.152, 8.893, 6.392], [4.192, 6.049, 5.963], [2.104, 0.169, 5.318], [2.278, 7.878, 5.277], [9.487, 4.816, 5.373], [2.743, 1.807, 10.076], [1.605, 8.7, 13.882], [5.515, 5.344, 6.635], [2.284, 7.912, 8.36], [5.329, 9.79, 10.291], [2.138, 6.531, 7.537], [2.01, 1.713, 7.506], [8.813, 10.268, 9.022], [2.931, 9.055, 12.944], [0.554, 6.549, 10.392], [7.713, 2.977, 10.282], [3.814, 0.082, 8.386], [1.738, 9.137, 7.463], [0.149, 5.2, 9.608], [9.329, 0.113, 12.388], [6.919, 6.841, 10.192], [2.47, 10.143, 11.797], [7.992, 9.823, 12.868], [0.465, 4.179, 5.798], [3.65, 2.209, 5.521], [9.367, 2.235, 14.908], [7.301, 10.138, 23.678], [2.053, 3.127, 23.695], [8.13, 0.907, 15.836], [2.053, 10.131, 23.683], [4.496, 6.624, 23.744], [2.358, 8.432, 19.602], [5.925, 3.127, 22.204], [9.74, 3.131, 23.741], [7.3, 3.134, 23.671], [0.68, 10.132, 22.212], [9.742, 6.634, 23.735], [0.976, 6.664, 20.009], [6.657, 9.954, 16.486], [6.258, 1.606, 18.091], [3.711, 1.55, 18.075], [4.913, 6.675, 18.357], [7.518, 4.887, 19.588], [2.053, 6.634, 23.694], [4.496, 3.122, 23.739], [0.682, 3.133, 22.22], [2.406, 4.947, 19.682], [0.963, 1.437, 18.042], [10.065, 4.882, 21.926], [7.747, 8.412, 19.62], [2.089, 8.379, 21.732], [8.701, 6.513, 19.465], [8.852, 1.432, 17.808], [3.474, 10.163, 19.799], [7.337, 8.381, 21.727], [10.255, 10.173, 18.194], [10.064, 8.383, 21.92], [3.842, 4.914, 18.155], [2.092, 4.884, 21.739], [8.595, 8.382, 23.309], [3.345, 1.374, 23.317], [7.591, 1.398, 19.568], [2.965, 0.857, 15.652], [7.339, 4.889, 21.722], [2.332, 1.394, 19.622], [4.496, 10.124, 23.742], [6.533, 1.804, 15.031], [9.742, 10.132, 23.735], [8.592, 1.382, 23.306], [7.336, 1.382, 21.72], [9.312, 4.534, 17.227], [6.154, 6.463, 20.056], [10.064, 1.385, 21.922], [4.809, 1.375, 21.92], [8.731, 3.216, 19.679], [5.624, 6.716, 16.298], [4.814, 4.878, 21.929], [3.345, 8.374, 23.317], [3.466, 3.157, 19.974], [2.635, 4.78, 14.965], [8.592, 4.882, 23.309], [4.864, 3.159, 18.488], [5.926, 10.128, 22.209], [0.602, 5.534, 13.959], [1.108, 4.718, 18.178], [6.392, 8.173, 18.214], [2.089, 1.387, 21.732], [4.812, 8.376, 21.926], [10.132, 10.45, 16.132], [7.302, 6.633, 23.688], [4.526, 1.362, 11.789], [0.683, 6.632, 22.217], [5.931, 6.628, 22.214], [3.348, 4.875, 23.322], [10.282, 3.113, 18.359], [6.299, 10.154, 20.007], [1.046, 8.549, 18.029], [8.801, 10.193, 19.709], [0.913, 3.076, 20.1], [8.91, 8.514, 17.834], [1.246, 3.402, 15.452], [4.969, 10.186, 18.084], [1.103, 1.226, 15.011], [5.973, 4.912, 15.923], [4.445, 3.95, 15.607], [0.898, 7.236, 14.736], [9.53, 4.472, 14.957], [3.522, 7.733, 12.21], [7.44, 8.012, 16.05], [4.66, 1.268, 14.226], [3.78, 8.332, 18.011], [0.954, 10.178, 20.031], [7.516, 5.171, 15.012], [10.436, 6.615, 17.867], [3.481, 6.703, 19.888], [6.683, 0.19, 12.412], [3.405, 5.258, 13.188], [9.76, 7.049, 15.714], [6.372, 4.681, 17.887], [6.176, 3.181, 20.092], [2.086, 6.402, 15.938]]}, "structure_after_r2SCAN": {"cell_angstrom": [10.5, 10.5, 29.0], "elements": "Si O O Si O O O O O O O O O O Si O O O O Si O Si O Si O O O Si O O Si O Si Si O O O O O Si O O Si Si Si Si Si O O O O O O Si Si O O O Si Si Si Si O O O O O O Si Si O O O O Hf O O Hf Hf O O Hf O O O O O Hf Hf O O Hf Hf O O Hf O O O O O Hf O O O Hf Hf Hf O O Hf O O O Hf O O O O O O O O Hf O Hf Hf Hf Hf O O O O O O O O Hf Hf Hf Hf O O O O O O Ce Ce Ga O Ga Ce O Ce Ce O O O Ce O O O O O O O", "tags": "10011111001101001000000010101101100110010001010000011001001111001111100122122122222111111222112121112121222112121222112211221121211122121222111111111111111111111111111", "positions_angstrom": [[5.912, 5.589, 9.863], [6.033, 1.217, 6.292], [3.886, 8.082, 8.608], [3.372, 6.255, 11.802], [0.851, 1.756, 11.801], [9.629, 7.15, 10.868], [9.903, 0.701, 9.804], [6.74, 4.272, 10.404], [4.447, 2.524, 8.019], [1.002, 2.716, 5.256], [2.796, 2.229, 13.097], [6.718, 1.671, 10.122], [8.086, 0.843, 7.978], [1.273, 7.782, 9.594], [3.244, 1.565, 8.549], [6.092, 9.52, 7.825], [8.781, 2.547, 11.43], [9.304, 9.105, 8.027], [6.905, 5.936, 6.021], [1.547, 9.244, 5.859], [5.449, 5.414, 8.271], [9.769, 4.477, 8.488], [0.288, 3.91, 7.388], [2.596, 6.413, 5.982], [8.151, 9.822, 14.331], [10.462, 9.365, 5.58], [8.091, 9.321, 10.098], [6.982, 0.121, 6.995], [1.82, 6.03, 11.302], [4.543, 5.779, 10.734], [2.14, 1.703, 5.87], [7.841, 8.276, 12.325], [8.133, 7.815, 10.772], [4.805, 9.402, 8.796], [7.857, 9.764, 5.926], [8.763, 3.323, 9.041], [4.26, 9.74, 13.69], [8.753, 5.523, 7.798], [1.642, 5.239, 5.384], [2.591, 1.438, 11.632], [5.622, 3.816, 6.12], [9.032, 7.354, 5.963], [8.516, 5.862, 6.234], [5.816, 0.65, 11.045], [4.952, 2.414, 6.468], [9.893, 1.322, 11.314], [9.152, 8.893, 6.392], [4.192, 6.049, 5.963], [2.104, 0.169, 5.318], [2.278, 7.878, 5.277], [9.487, 4.816, 5.373], [2.726, 1.89, 10.045], [1.687, 8.713, 13.738], [5.515, 5.344, 6.635], [2.284, 7.912, 8.36], [5.345, 9.788, 10.28], [2.138, 6.531, 7.537], [2.01, 1.713, 7.506], [8.849, 10.289, 9.004], [3.019, 9.126, 12.852], [0.586, 6.539, 10.385], [7.717, 2.977, 10.235], [3.814, 0.082, 8.386], [1.738, 9.137, 7.463], [0.144, 5.189, 9.62], [9.405, 0.097, 12.276], [6.969, 6.853, 10.141], [2.483, 10.304, 11.837], [8.041, 9.852, 12.73], [0.465, 4.179, 5.798], [3.65, 2.209, 5.521], [9.368, 2.309, 14.616], [7.414, 10.243, 23.3], [2.166, 3.232, 23.318], [8.114, 1.04, 15.621], [2.166, 10.236, 23.306], [4.609, 6.728, 23.367], [2.448, 8.526, 19.233], [6.038, 3.232, 21.826], [9.853, 3.235, 23.364], [7.413, 3.239, 23.294], [0.793, 10.237, 21.834], [9.855, 6.739, 23.358], [1.078, 6.772, 19.63], [6.609, 10.073, 16.137], [6.389, 1.724, 17.686], [3.816, 1.644, 17.692], [4.987, 6.769, 18.016], [7.628, 4.979, 19.213], [2.166, 6.739, 23.316], [4.609, 3.226, 23.362], [0.795, 3.238, 21.843], [2.506, 5.043, 19.318], [1.053, 1.517, 17.697], [10.178, 4.986, 21.548], [7.824, 8.51, 19.248], [2.202, 8.484, 21.354], [8.795, 6.626, 19.075], [8.958, 1.546, 17.495], [3.565, 10.262, 19.433], [7.45, 8.486, 21.349], [10.351, 10.267, 17.863], [10.177, 8.488, 21.542], [3.905, 5.033, 17.778], [2.205, 4.989, 21.361], [8.708, 8.487, 22.931], [3.458, 1.479, 22.939], [7.683, 1.518, 19.209], [2.938, 0.879, 15.352], [7.452, 4.994, 21.345], [2.44, 1.499, 19.247], [4.609, 10.229, 23.364], [6.597, 2.002, 14.785], [9.855, 10.237, 23.357], [8.705, 1.487, 22.928], [7.449, 1.487, 21.342], [9.343, 4.653, 16.915], [6.267, 6.576, 19.684], [10.177, 1.49, 21.544], [4.922, 1.48, 21.543], [8.846, 3.326, 19.32], [5.649, 6.786, 15.92], [4.927, 4.983, 21.552], [3.458, 8.478, 22.94], [3.579, 3.262, 19.578], [2.598, 4.814, 14.862], [8.705, 4.986, 22.931], [4.954, 3.264, 18.07], [6.04, 10.232, 21.832], [0.727, 5.524, 13.756], [1.179, 4.818, 17.84], [6.48, 8.239, 17.815], [2.202, 1.491, 21.354], [4.926, 8.48, 21.549], [10.19, 10.572, 15.817], [7.415, 6.738, 23.31], [4.56, 1.405, 11.711], [0.796, 6.737, 21.84], [6.044, 6.733, 21.837], [3.461, 4.98, 22.944], [10.399, 3.21, 17.987], [6.391, 10.251, 19.616], [1.113, 8.649, 17.674], [8.892, 10.285, 19.356], [1.026, 3.17, 19.722], [8.965, 8.631, 17.442], [1.197, 3.436, 15.344], [5.046, 10.272, 17.74], [1.067, 1.297, 14.657], [5.986, 4.978, 15.567], [4.472, 3.928, 15.442], [0.918, 7.259, 14.485], [9.516, 4.528, 14.662], [3.549, 7.853, 11.99], [7.487, 8.081, 15.727], [4.68, 1.354, 14.118], [3.852, 8.411, 17.658], [1.059, 10.276, 19.671], [7.516, 5.207, 14.632], [10.52, 6.706, 17.526], [3.586, 6.797, 19.552], [6.742, 0.228, 12.318], [3.5, 5.469, 13.203], [9.725, 7.096, 15.346], [6.453, 4.808, 17.522], [6.28, 3.284, 19.698], [1.996, 6.45, 15.816]]}, "run_times": ["melt and quench of 2 cells with the learned potential PET-MAD, 64 runs (167 atoms): 2,063 to 5,001 s each on 4 vCPUs (AMD EPYC, Intel Xeon).", "r²SCAN relaxation, 128 runs (167 atoms): 434 to 13,799 s each on 16 vCPUs (AMD EPYC, Intel Xeon).", "HSE06 single point, 4 runs (167 atoms): 563 to 1,136 s each on 16 vCPUs (AMD EPYC, Intel Xeon)."]}